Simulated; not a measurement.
{"formula": "In2BP3O12", "space_group": "P6_3/m", "property": "the band gap in LAK, TASK, mTASK or HLE17, semilocal stand-ins for a hybrid", "method": {"name": "a meta-GGA made for gaps, starting from the crystal as relaxed in r²SCAN", "program": "VASP 6.6.1", "settings": {"functional": "mTASK"}, "run_in": "mTASK", "in_general": "Each meta-GGA is self-consistent on the ground state's structure and magnetic order, without spin–orbit coupling. Against measured gaps, our mean signed errors for s–p semiconductors and for insulators over 4.5 eV were: TASK +0.1 and −0.5 eV, mTASK +0.4 and +0.5, LAK −0.2 and −2.4, HLE17 −0.3 and −1.7, and r²SCAN −0.6 and −2.5. All were low for oxides with empty d shells, and TASK averaged −0.7 in oxides and fluorides. VASP gives the levels, and our own scripts find the band edges. Any check in GPAW calls Libxc through a wrapper of our own for LAK and HLE17, and makes some of its PAW files afresh."}, "values": {"band_gap_in_mTASK_in_eV": 6.51, "excess_of_the_least_direct_gap_over_the_band_gap_in_mTASK_in_eV": 0}, "structure": {"cell": {"a": 8.205, "c": 7.8}, "sites": [["In", "4f", "1/3", "2/3", 0.0447], ["B", "2a", 0, 0, 0.25], ["P", "6h", 0.3501, 0.0417, 0.25], ["O", "6h", 0.0612, 0.1878, 0.25], ["O", "6h", 0.1244, 0.5131, 0.25], ["O", "12i", 0.1542, 0.735, 0.5866]], "relaxed_in": "r²SCAN", "starting_structure": "a measured one from the Crystallography Open Database"}, "notes_on_the_results": {"notes": ["Band gap in mTASK, by VASP, on the structure that r²SCAN gave: 6.51 eV, direct, at Γ.", "Band gap in r²SCAN itself, by our DFT code in the ground state: 4.86 eV, direct, at Γ."]}, "run_times": {"this_calculation": ["VASP, mTASK ground state and band-edge search (36 atoms, 3×3×3 k-mesh): 33 min on 16 vCPUs (AMD EPYC)."]}}